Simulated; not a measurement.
{"formula": "Cu6AlGe", "space_group": "Pmm2", "property": "relaxed structure and formation energy", "method": {"name": "r²SCAN", "program": "dft", "known_error": "On alloys and other crystals with few anions or none in our tests, it missed measured formation enthalpies by 0.05 eV per atom and volumes by 1.5% on average. Its competing phases and elements may have used one too. Put on one zero, their energies agreed within 0.13 meV per atom in nine of ten, but about one magnetic run in fifty ended in another state."}, "notes": ["A learned potential took the relaxation's first steps, and DFT finished it. No distortion of lower symmetry was looked for, except any that an order of spins or orbitals brings, so the crystal may be unstable against one.", "The hull is built from a list of measured and predicted phases of these elements, in the same method. Most of those were relaxed by a learned potential and then loosely by DFT, which in a few left the potential's cell as it was.", "In our tests the cohesive energies of 22 transition metals missed by 0.4 eV per atom on average, and a compound carries its elements' errors in proportion.", "The states at the Fermi level are averaged over about 0.1 eV.", "A label such as Cu1 counts that element's sites, in the structure's order.", "The formation energy is relative to fcc Cu, fcc Al and diamond Ge.", "Our list of phases has no other structure of this formula, so none was compared."], "structure": {"cell": {"a": 4.172, "b": 5.197, "c": 4.504}, "sites": [["Cu", "1a", 0, 0, 0], ["Cu", "1d", 0.5, 0.5, 0.3328], ["Cu", "2g", 0, 0.2498, 0.5008], ["Cu", "2h", 0.5, 0.2521, 0.8309], ["Al", "1b", 0, 0.5, 0.9916], ["Ge", "1c", 0.5, 0, 0.3317]], "relaxed_in": "r²SCAN", "before_relaxation": {"source": "a calculated one from the Open Quantum Materials Database", "space_group": "Pmm2", "cell": {"a": 4.216, "b": 5.241, "c": 4.56}, "sites": [["Cu", "1a", 0, 0, 0], ["Cu", "1d", 0.5, 0.5, 0.3343], ["Cu", "2g", 0, 0.2508, 0.5036], ["Cu", "2h", 0.5, 0.2526, 0.8334], ["Al", "1b", 0, 0.5, 0.9963], ["Ge", "1c", 0.5, 0, 0.3344]]}}, "values": {"formation_energy_eV_per_atom": -0.086, "energy_above_hull_meV_per_atom": 16, "cohesive_energy_eV_per_atom": 3.94, "band_gap_eV": 0.0, "states_at_fermi_level_per_eV_per_atom": 0.28, "unenhanced_sommerfeld_coefficient_mJ_per_K2_per_mol_of_atoms": 0.66, "density_g_per_cm3": 8.18, "volume_Å3_per_atom": 12.21, "magnetic_order": "none", "dimensions_of_bonding": 3, "is_polar": true, "nearest_neighbours_Å": {"Cu–Al": 2.56, "Cu–Cu": 2.56, "Cu–Ge": 2.57}, "neighbours": {"Cu1": "2 Ge at 2.57 Å, 8 Cu (4 at 2.58 and 4 at 2.60 Å) and 2 Al at 2.60 Å [anticuboctahedron]", "Cu2": "8 Cu (4 at 2.57, 2 at 2.59 and 2 at 2.60 Å), 2 Al at 2.59 Å and 2 Ge at 2.60 Å [anticuboctahedron]", "Cu3": "8 Cu (2 at 2.56, 2 at 2.57 and 4 at 2.60 Å), 2 Al at 2.56 and 2.64 Å and 2 Ge at 2.57 Å [anticuboctahedron]", "Cu4": "2 Al at 2.56 Å, 8 Cu at 2.56 to 2.62 Å and 2 Ge at 2.60 and 2.61 Å [anticuboctahedron]", "Al": "12 Cu at 2.56 to 2.64 Å [anticuboctahedron]", "Ge": "12 Cu (6 at 2.57, 4 at 2.60 and 2 at 2.61 Å) [anticuboctahedron]"}, "shortest_distances_of_other_pairs_Å": {"Al–Ge": 3.67}, "lowest_mixture_of_other_formulas": [{"formula": "Cu5Al", "space_group": "P-62m", "share_of_atoms": 0.75, "formation_energy_eV_per_atom": -0.137, "structure_is_from": "Alexandria"}, {"formula": "Cu", "share_of_atoms": 0.125}, {"formula": "Ge", "share_of_atoms": 0.125}], "energy_above_that_mixture_meV_per_atom": 16}, "notes_on_the_results": {"notes": ["The relaxed crystal is itself among the listed phases, one from OQMD.", "No lower state came from starting with parallel spins."]}, "run_times": {"relaxation_and_ground_state": ["The learned potential PET-MAD, first guess at the structure, which DFT may not use (8 atoms): 16 s on 4 vCPUs (AMD EPYC).", "r²SCAN single point, 4 runs (8 atoms): from 11 s (96 k-points, spin-polarised) to 20 s (882 k-points) on 4 vCPUs (Intel Xeon), summing to 60 s.", "r²SCAN single point (8 atoms, 336 k-points, spin-polarised, light settings): 10 s on 16 vCPUs (Intel Xeon).", "r²SCAN relaxation, 2 runs (8 atoms): 19 s (360 k-points, 6 steps) and 27 s (882 k-points, 5 steps) on 4 vCPUs.", "r²SCAN single point with band energies (8 atoms, 480 k-points, bands at 360 k-points): 93 s on 4 vCPUs (Intel Xeon Platinum 8259CL).", "Together these used 17 vCPU-minutes."]}}